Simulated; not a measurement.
{"formula": "Sm(SeO3)Cl", "space_group": "Pnma", "property": "point defect", "of": {"defect": "interstitial O"}, "method": {"name": "r²SCAN supercell at one k-point, searched from several starting structures in PBEsol, relaxed in VASP, given its energies by single points in our DFT code, corrected for its size, and set against HSE06's band edges", "program": "VASP 6.6.1 for the supercells' structures, with our DFT code for their energies, our DFT code for the band edges and the permittivity, and pydefect 0.10.1 for the correction", "known_error": "This sort of defect wasn't checked systematically, but donors' levels deeper than 0.1 eV were 0.4 eV from measured ones on average, and anion vacancies' 0.6 eV; formation energies were 0.5 eV off for Schottky and Frenkel pairs, nearly all in halides, and a like calculation of neutral oxygen vacancies was 0.8 eV off. All those tests but the oxygen vacancies' had VASP's energies for the supercells, and not our DFT code's. The cells weren't relaxed again in our DFT code, which would usually change the energies only slightly. A capture's relaxation and emission peak are more sensitive to that."}, "notes": ["Charges from +2 to −2 were calculated, in a supercell of 48 atoms whose images lie 10.2 Å apart. There, at one mean-value k-point, away from Γ, VASP relaxed 18 defect structures with PBEsol, and then, with r²SCAN, the best at each charge that the defect held. A relaxation stops, often at its first step in the second functional, once it is predicted to gain under 4 meV more in the first or 8 meV in the second, and that gain is counted. One that runs out of steps may have up to 50 meV left. The size correction (after Kumagai and Oba) uses a static permittivity of 7.7 to 9.0 by axis.", "Aligned by the mean electrostatic potential, HSE06's valence-band top lies 0.59 eV below r²SCAN's, and its conduction-band bottom 0.44 eV above r²SCAN's, whose gap is 5.01 eV with the supercell's settings. The 4f electrons of Sm are held in the core, so any band edge, level or trapping that they would bring is left out. Unless it is said below, a deep level stays put while those edges move, so its depth changes by that edge's shift.", "The remaining notes are on the crystal's structure and ground state.", "Sm is calculated as trivalent, with its 4f electrons held in the core, so their moment and levels are left out. Its PAW file is pslibrary's, regenerated with an added f projector that was set by agreement with VASP.", "Sm's empty 4f level may really lie below the conduction band, and narrow the gap.", "The gap in r²SCAN is usually too narrow, unless a real 4f level lies inside it."], "values": {"host_band_gap_eV": 6.04, "stable_charges": [2, 0, -1, -2], "further_charges_may_be_stable": true, "transition_levels": [{"charges": "+2/0", "above_valence_band_eV": null, "below_conduction_band_eV": null}, {"charges": "0/-1", "above_valence_band_eV": 2.97, "below_conduction_band_eV": 3.07}, {"charges": "-1/-2", "above_valence_band_eV": 3.0, "below_conduction_band_eV": 3.04}], "formation_energy_with_fermi_level_at_valence_band_top_eV": {"+2": null, "+1": 1.69, "0": 2.44, "-1": 5.41, "-2": 8.4}, "formation_energy_with_fermi_level_in_mid_gap_eV": null, "growth_for_these_energies": {"chemical_potentials_from_elements_at_0_K_eV": {"O": -1.45}, "in_equilibrium_with": ["elemental Se", "solid Sm₃O₂(SeO₃)₂Cl from OQMD", "solid Sm₂O(SeO₃)₂ from OQMD"]}, "unpaired_electrons": {"+2": 2, "0": 0, "-1": 1, "-2": 0}}, "structure": {"cell": {"a": 7.38, "b": 7.104, "c": 8.974}, "sites": [["Sm", "4c", 0.1087, 0.25, 0.0382], ["Se", "4c", 0.213, 0.25, 0.6308], ["Cl", "4c", 0.4438, 0.25, 0.1823], ["O", "4c", 0.2519, 0.25, 0.8145], ["O", "8d", 0.143, 0.5754, 0.0688]], "relaxed_in": "r²SCAN", "starting_structure": "a calculated one from the Materials Project"}, "ground_state": {"method": "r²SCAN", "program": "our DFT code", "energy_above_hull_meV_per_atom": 0, "magnetic_order_without_4f_moments": "none"}, "notes_on_the_results": {"notes": ["The formation energies and levels are from single points in our DFT code with r²SCAN, at the same k-point, on the structures that VASP relaxed: the perfect cell's and the defect's at charges of +2, +1, 0, −1 and −2. The elements' energies are our DFT code's too, as the chemical potentials are. The structures, the spins, the orbitals that decide which states count and the relaxation that follows a capture are VASP's. So are r²SCAN's own gap and band edges above, and the energy by which the perfect crystal traps a carrier, which therefore compares only roughly with the energies here. Our DFT code holds the 4f electrons of Sm in the core too, with an f projector that was set by agreement with VASP.", "A charge between +2 and 0 may be stable too.", "At a charge of −2, it has 2 Sm at 2.10 to 2.18 Å, and one Cl atom has moved 1.5 Å away from it. At a charge of −1, with one unpaired electron and 73% of the atoms' spin on one O, it has 2 Sm at 2.34 Å and 1 Cl at 2.38 Å, and one Cl atom has moved 1.3 Å away from it. At a charge of 0, it has 1 Cl at 1.70 Å, and one Cl atom has moved 1.1 Å away from it. At a charge of +2, with two unpaired electrons and 92% of the atoms' spin on two O, it has 1 O at 1.23 Å, and one Se atom has moved 0.7 Å away from it.", "By these energies the crystal can't form from Cl₂ and O₂ at 1000 K and 1 bar (−1.20 eV for Cl and −1.10 eV for O), so the growth that needs the least of those gases is taken, whether or not it is the best. The competing phases have Sm only as trivalent, so a real phase with another valence could raise the defect's least cost. From its element at 0 K, whatever else that would form, it costs 1.45 eV less.", "With the Fermi level less than 1.84 eV below the conduction-band bottom its energy is below zero, so it would form until it had pushed the Fermi level back.", "By this method, the last hole at a charge of +2 is bound hardly more deeply, if at all, than one that traps itself in the perfect crystal, which gains 0.77 eV with its self-interaction avoided. So it may belong or pass to the host, and that charge may not be stable. The charge −1 is stable by only 0.02 eV, which is within this method's error, so it may not be stable at all. Each charge's spin was chosen at a k-point that splits degenerate levels, and in PBEsol unless another came close there, so a higher one may be the true one. Only its likeliest places were calculated, so a lower one may have been missed. Only the nearest neighbours are listed, so longer bonds may be left out. HSE06 often makes so wide a gap too narrow, by a few tenths of an eV or, in the widest, by over 2 eV, so levels may lie further from one edge or both than is given, and one just inside the true gap may be missed. The edges' error also passes into the formation energies of charged states, and of those with a shallow or localised carrier.", "At one or more charges, the potentials at the distant atoms, on which the correction for the supercell's size is aligned, disagree among themselves. So that correction is unusually uncertain there, and the values that it's likeliest to spoil aren't given."]}, "run_times": {"this_property": ["Our DFT code, r²SCAN single point (24 atoms, 24 k-points): 25 s on 4 vCPUs (Intel Xeon).", "Our DFT code, HSE06 single point with band energies (24 atoms, 3×3×3 k-mesh, bands at 3 k-points): 4.9 min on 16 vCPUs (Intel Xeon).", "Our DFT code, r²SCAN single point with band energies (24 atoms, 54 k-points, bands at 4 k-points): 47 s on 4 vCPUs (Intel Xeon).", "Our DFT code, r²SCAN DFPT Γ-point phonons, permittivity and Born charges with their ground state (24 atoms, 24 k-points, 32-point k-mesh for the field's response in a reduced basis): 9.6 min on 16 vCPUs (AMD EPYC).", "pydefect, finite-size charge corrections, 19 runs: 2 to 4 s each on 4 vCPUs (AMD EPYC), summing to 50 s.", "Our DFT code, r²SCAN single point, 6 runs (1 k-point): from 6 s (48 atoms) to 22 s (49 atoms, spin-polarised, charged cell) on 16 vCPUs (Intel Xeon), summing to 93 s.", "Its runs, timed or not, include those on the perfect crystal, and any on an element, but not those behind its hull of competing phases."]}}